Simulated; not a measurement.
{"formula": "YPSe3S", "space_group": "P-1", "property": "band gap under pressure", "method": {"name": "r²SCAN+rVV10, from cells of slightly less and more volume with the shape and atoms relaxed, at 0 K", "program": "dft", "known_error": "In our tests of r²SCAN on nine mostly stiff crystals without moments, the gap's dE/d ln V was on average 1.0 eV from the measured one and its dE/dP 7 meV per GPa, though a soft crystal's error per GPa can be many times that."}, "notes": ["Its molecules, chains or layers are only weakly bound to one another, so the modulus, and any slope per GPa, is rough.", "The remaining notes are on the crystal's structure and ground state.", "The gap in r²SCAN+rVV10 is typically 20 to 30% too narrow, by our tests."], "caution": "Some of these results are doubtful; see the notes after them.", "structure": {"cell": {"a": 6.588, "b": 6.67, "c": 7.165, "alpha": 87.01, "beta": 87.03, "gamma": 85.32}, "sites": [["Y", "2i", 0.2052, 0.2227, 0.0638], ["P", "2i", 0.3025, 0.754, 0.7974], ["Se", "2i", 0.0904, 0.0224, 0.736], ["Se", "2i", 0.3792, 0.7657, 0.0959], ["Se", "2i", 0.4275, 0.2619, 0.3874], ["S", "2i", 0.1156, 0.5235, 0.7722]], "relaxed_in": "r²SCAN+rVV10", "starting_structure": "a calculated one from the Open Quantum Materials Database"}, "values": {"gap_slope_with_pressure_meV_per_GPa": null, "gap_slope_with_log_volume_eV": null, "least_direct_gap_slope_with_log_volume_eV": 2.82, "hydrostatic_bulk_modulus_GPa": 18.2}, "ground_state": {"method": "r²SCAN+rVV10", "program": "dft", "energy_above_hull_meV_per_atom": 11, "band_gap_eV": 1.57, "magnetic_order": "none"}, "notes_on_the_results": {"notes": ["With 2% less and more volume (steps of 0.02 in ln V), and the shape and atoms relaxed, the pressure changes by +0.40 and −0.33 GPa, which is a bulk modulus of 18.2 GPa. Each 1% of volume changes a by 0.20%, b by 0.25% and c by 0.59%, and the angles too.", "The r²SCAN+rVV10 gap changes by −62 meV when squeezed and by +51 meV when stretched. Those make no single slope, as the top of the valence bands moves to another k-point when stretched. The squeezed side alone gives a dE/d ln V of 3.12 eV and the stretched side 2.57, and neither counts as a result.", "The least direct gap changes by −59 meV when squeezed and by +54 meV when stretched, so its dE/d ln V is 2.82 eV and its dE/dP is −155.0 meV per GPa.", "The remaining notes are on the crystal's structure and ground state.", "Another structure of this formula, one from OQMD in space group P-1 too but with its atoms arranged differently, lies 9 meV per atom below the crystal."]}, "run_times": {"this_property": ["r²SCAN+rVV10 relaxation in a fixed cell, 11 runs (12 atoms, 144 k-points): from 10 s (1 step) to 56 s (6 steps) on 16 vCPUs, summing to 4.9 min.", "r²SCAN+rVV10 single point with band energies, 3 runs (12 atoms, 36 k-points): from 5 s to 11 s (both of those: bands at 39 k-points) on 16 vCPUs, summing to 24 s.", "Together these used 85 vCPU-minutes."]}}